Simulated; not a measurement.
{"formula": "NaCu2O2", "space_group": "Pnma", "property": "Bader charges", "method": {"name": "r²SCAN+U (U = 3 eV on Cu), with Bader's analysis of the density", "program": "our DFT code", "known_error": "In our tests on over 100 crystals, our DFT code's and VASP's mean charges of an element differed by 0.01 e in the median, and by about 0.3 e at most, in perchlorates, where our DFT code's match a calculation with all the electrons."}, "notes": ["Sites are numbered by element in the order of the structure's list, and are given only where an element's atoms differ by 0.05 e or more.", "A Bader charge is not an oxidation state: in a salt it's usually smaller, and in an alloy it also counts how the atoms share the space.", "Our own script averages the atoms' charges, and gives any maximum of the density on a bond between two like atoms of a non-metal or metalloid to those atoms.", "The remaining notes are on the crystal's structure and ground state.", "In our tests on ten oxides and oxychlorides of divalent Cu, the gap in r²SCAN with a U missed measured ones by 0.4 eV on average, and was from 1.0 too narrow to 0.4 too wide.", "r²SCAN+U can choose the wrong magnetic order, or give one to a crystal that really has none."], "values": {"mean_charges_e": {"Na": 0.86, "Cu": 0.77, "O": -1.2}, "charges_of_unlike_sites_e": {"Cu1": 0.48, "Cu2": 1.06}, "mean_basin_volumes_Å3": {"Na": 7.8, "Cu": 12.9, "O": 12.8}}, "structure": {"cell": {"a": 6.139, "b": 2.924, "c": 13.163}, "sites": [["Na", "4c", 0.1496, 0.25, 0.0771], ["Cu", "4c", 0.1097, 0.25, 0.7574], ["Cu", "4c", 0.1367, 0.25, 0.3899], ["O", "4c", 0.0764, 0.25, 0.6179], ["O", "4c", 0.1451, 0.25, 0.8981]], "relaxed_in": "r²SCAN+U (U = 3 eV on Cu)", "starting_structure": "a calculated one from the Materials Project"}, "ground_state": {"method": "r²SCAN+U", "program": "our DFT code", "energy_above_hull_meV_per_atom": 0, "magnetic_order": "antiferromagnetic"}, "run_times": {"this_property": ["Our DFT code, r²SCAN+U single point with Bader charges (40 atoms, 80 k-points, spin-polarised): 1.7 min on 16 vCPUs (AMD EPYC)."]}}